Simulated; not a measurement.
{"series": "recombinative desorption, as the reaction changes (crystal: InP; face: (110); cover of the other sites: none; site: two bonded surface atoms)", "what_changes": "the reaction", "about": "These values are gathered from the members' own records, and the series may have further members that aren't given here. A pair of members is compared in the methods that have both. The methods disagree on it if two put it in opposite orders, each by more than any stated margin, and it's otherwise too close to tell if one is within that margin. Signs are counted likewise. A percentage is null where the mean size is within the margin. Agreement between methods doesn't show that they're right.", "quantities": [{"quantity": "the barrier from the lowest earlier minimum on the surface to the saddle, in eV", "methods_and_checks": ["Plane-wave PAW DFT on slabs in the DFT code, with no zero-point terms. A learned potential proposed the structures, r²SCAN+rVV10 converged them, and any other method is a single point on those. This sort of step missed our check against measurements. Against 6 measured barriers to the desorption of H₂ from Si, Ge and diamond, and of HCl and HBr from Ge, with zero-point terms added and the lowest of our mechanisms for each, r²SCAN+rVV10 was off by 0.33 eV on average (15% of their mean size), and too high in 4. On the same structures the error was 0.34 eV (15%) in HSE06-D3(BJ), 0.43 eV (19%) in rev-vdW-DF2, 0.49 eV (21%) in RPBE. Of 8 differences over 0.3 eV between those cases, r²SCAN+rVV10 had the right sign in 8, and was off by 0.63 eV (39%) on average. Most of the references rest on desorption peaks with an assumed prefactor, and are uncertain by about 15%. The largest misses, on diamond, are each for one mechanism. RPBE has no dispersion term, so can put a state that dispersion binds, as it does a large adsorbed molecule, far too high. The methods' agreement is therefore also counted without it."], "members": [{"member": "CH₃* + H* → CH₄(g), at two bonded surface atoms (In–CH₃ and P–H)", "note": "Its own record lists a doubt.", "r²SCAN+rVV10": 1.76, "HSE06-D3(BJ)": 1.86, "rev-vdW-DF2": 1.71, "RPBE": 1.75, "ωB97M-V": 2.06}, {"member": "Cl* + H* → HCl(g), at two bonded surface atoms (In–Cl and P–H)", "r²SCAN+rVV10": 1.35, "HSE06-D3(BJ)": 1.42, "rev-vdW-DF2": 1.28, "RPBE": 1.25, "ωB97M-V": 1.65}, {"member": "C₂H₅* + H* → C₂H₆(g), at two bonded surface atoms (In–C₂H₅ and P–H)", "note": "Its own record lists a doubt.", "r²SCAN+rVV10": 1.69, "HSE06-D3(BJ)": 1.78, "rev-vdW-DF2": 1.64, "RPBE": 1.7, "ωB97M-V": 1.97}, {"member": "H* + H* → H₂(g), at two bonded surface atoms (In–H and P–H)", "note": "Its own record lists a doubt.", "r²SCAN+rVV10": 1.65, "HSE06-D3(BJ)": 1.74, "rev-vdW-DF2": 1.58, "RPBE": 1.56, "ωB97M-V": 1.96}], "agreement": {"margin": 0.03, "all methods but RPBE": {"on_each_member's_sign": {"agree": 4, "disagree": 0}, "on_each_pair's_order": {"agree": 5, "disagree": 0, "too_close_to_tell": 1}}, "all methods": {"on_each_member's_sign": {"agree": 4, "disagree": 0}, "on_each_pair's_order": {"agree": 5, "disagree": 0, "too_close_to_tell": 1}}, "HSE06-D3(BJ) against r²SCAN+rVV10": {"on_each_member's_sign": {"agree": 4, "disagree": 0}, "on_each_pair's_order": {"agree": 6, "disagree": 0}, "mean_difference": 0.0875, "mean_absolute_difference_as_percent_of_the_mean_size": 5.4, "mean_absolute_difference_in_changes_between_members_as_percent_of_their_mean_size": 7.1}, "rev-vdW-DF2 against r²SCAN+rVV10": {"on_each_member's_sign": {"agree": 4, "disagree": 0}, "on_each_pair's_order": {"agree": 6, "disagree": 0}, "mean_difference": -0.06, "mean_absolute_difference_as_percent_of_the_mean_size": 3.7, "mean_absolute_difference_in_changes_between_members_as_percent_of_their_mean_size": 6.3}, "ωB97M-V against r²SCAN+rVV10": {"on_each_member's_sign": {"agree": 4, "disagree": 0}, "on_each_pair's_order": {"agree": 5, "disagree": 0, "too_close_to_tell": 1}, "mean_difference": 0.297, "mean_absolute_difference_as_percent_of_the_mean_size": 18.4, "mean_absolute_difference_in_changes_between_members_as_percent_of_their_mean_size": 7.1}, "RPBE against r²SCAN+rVV10": {"on_each_member's_sign": {"agree": 4, "disagree": 0}, "on_each_pair's_order": {"agree": 6, "disagree": 0}, "mean_difference": -0.0475, "mean_absolute_difference_as_percent_of_the_mean_size": 3.3, "mean_absolute_difference_in_changes_between_members_as_percent_of_their_mean_size": 32.3}}}, {"quantity": "the largest rise on the whole way from the reactants to the products, any desorption included, in eV", "methods_and_checks": ["Plane-wave PAW DFT on slabs in the DFT code, with no zero-point terms. A learned potential proposed the structures, r²SCAN+rVV10 converged them, and any other method is a single point on those. This sort of step missed our check against measurements. Against 6 measured barriers to the desorption of H₂ from Si, Ge and diamond, and of HCl and HBr from Ge, with zero-point terms added and the lowest of our mechanisms for each, r²SCAN+rVV10 was off by 0.33 eV on average (15% of their mean size), and too high in 4. On the same structures the error was 0.34 eV (15%) in HSE06-D3(BJ), 0.43 eV (19%) in rev-vdW-DF2, 0.49 eV (21%) in RPBE. Of 8 differences over 0.3 eV between those cases, r²SCAN+rVV10 had the right sign in 8, and was off by 0.63 eV (39%) on average. Most of the references rest on desorption peaks with an assumed prefactor, and are uncertain by about 15%. The largest misses, on diamond, are each for one mechanism. RPBE has no dispersion term, so can put a state that dispersion binds, as it does a large adsorbed molecule, far too high. The methods' agreement is therefore also counted without it."], "members": [{"member": "CH₃* + H* → CH₄(g), at two bonded surface atoms (In–CH₃ and P–H)", "note": "Its own record lists a doubt.", "r²SCAN+rVV10": 1.76, "HSE06-D3(BJ)": 1.86, "rev-vdW-DF2": 1.71, "RPBE": 1.75, "ωB97M-V": 2.06}, {"member": "Cl* + H* → HCl(g), at two bonded surface atoms (In–Cl and P–H)", "r²SCAN+rVV10": 1.53, "HSE06-D3(BJ)": 1.56, "rev-vdW-DF2": 1.36, "RPBE": 1.25, "ωB97M-V": 1.65}, {"member": "C₂H₅* + H* → C₂H₆(g), at two bonded surface atoms (In–C₂H₅ and P–H)", "note": "Its own record lists a doubt.", "r²SCAN+rVV10": 1.69, "HSE06-D3(BJ)": 1.78, "rev-vdW-DF2": 1.64, "RPBE": 1.7, "ωB97M-V": 1.97}, {"member": "H* + H* → H₂(g), at two bonded surface atoms (In–H and P–H)", "note": "Its own record lists a doubt.", "r²SCAN+rVV10": 1.65, "HSE06-D3(BJ)": 1.74, "rev-vdW-DF2": 1.58, "RPBE": 1.56, "ωB97M-V": 1.96}], "agreement": {"margin": 0.03, "all methods but RPBE": {"on_each_member's_sign": {"agree": 4, "disagree": 0}, "on_each_pair's_order": {"agree": 5, "disagree": 0, "too_close_to_tell": 1}}, "all methods": {"on_each_member's_sign": {"agree": 4, "disagree": 0}, "on_each_pair's_order": {"agree": 5, "disagree": 0, "too_close_to_tell": 1}}, "HSE06-D3(BJ) against r²SCAN+rVV10": {"on_each_member's_sign": {"agree": 4, "disagree": 0}, "on_each_pair's_order": {"agree": 6, "disagree": 0}, "mean_difference": 0.0775, "mean_absolute_difference_as_percent_of_the_mean_size": 4.7, "mean_absolute_difference_in_changes_between_members_as_percent_of_their_mean_size": 28.8}, "rev-vdW-DF2 against r²SCAN+rVV10": {"on_each_member's_sign": {"agree": 4, "disagree": 0}, "on_each_pair's_order": {"agree": 6, "disagree": 0}, "mean_difference": -0.085, "mean_absolute_difference_as_percent_of_the_mean_size": 5.1, "mean_absolute_difference_in_changes_between_members_as_percent_of_their_mean_size": 52.1}, "ωB97M-V against r²SCAN+rVV10": {"on_each_member's_sign": {"agree": 4, "disagree": 0}, "on_each_pair's_order": {"agree": 5, "disagree": 0, "too_close_to_tell": 1}, "mean_difference": 0.253, "mean_absolute_difference_as_percent_of_the_mean_size": 15.2, "mean_absolute_difference_in_changes_between_members_as_percent_of_their_mean_size": 80.8}, "RPBE against r²SCAN+rVV10": {"on_each_member's_sign": {"agree": 4, "disagree": 0}, "on_each_pair's_order": {"agree": 6, "disagree": 0}, "mean_difference": -0.0925, "mean_absolute_difference_as_percent_of_the_mean_size": 5.9, "mean_absolute_difference_in_changes_between_members_as_percent_of_their_mean_size": 130.1}}}, {"quantity": "the reaction energy, in eV", "methods_and_checks": ["Plane-wave PAW DFT on slabs in the DFT code, with no zero-point terms. A learned potential proposed the structures, r²SCAN+rVV10 converged them, and any other method is a single point on those. This sort of step missed our check against measurements. Against 6 measured barriers to the desorption of H₂ from Si, Ge and diamond, and of HCl and HBr from Ge, with zero-point terms added and the lowest of our mechanisms for each, r²SCAN+rVV10 was off by 0.33 eV on average (15% of their mean size), and too high in 4. On the same structures the error was 0.34 eV (15%) in HSE06-D3(BJ), 0.43 eV (19%) in rev-vdW-DF2, 0.49 eV (21%) in RPBE. Of 8 differences over 0.3 eV between those cases, r²SCAN+rVV10 had the right sign in 8, and was off by 0.63 eV (39%) on average. Most of the references rest on desorption peaks with an assumed prefactor, and are uncertain by about 15%. The largest misses, on diamond, are each for one mechanism. RPBE has no dispersion term, so can put a state that dispersion binds, as it does a large adsorbed molecule, far too high. The methods' agreement is therefore also counted without it."], "members": [{"member": "CH₃* + H* → CH₄(g), at two bonded surface atoms (In–CH₃ and P–H)", "note": "Its own record lists a doubt.", "r²SCAN+rVV10": -0.09, "HSE06-D3(BJ)": -0.02, "rev-vdW-DF2": -0.16, "RPBE": -0.51, "ωB97M-V": -0.01}, {"member": "Cl* + H* → HCl(g), at two bonded surface atoms (In–Cl and P–H)", "r²SCAN+rVV10": 1.53, "HSE06-D3(BJ)": 1.56, "rev-vdW-DF2": 1.36, "RPBE": 0.99, "ωB97M-V": 1.56}, {"member": "C₂H₅* + H* → C₂H₆(g), at two bonded surface atoms (In–C₂H₅ and P–H)", "note": "Its own record lists a doubt.", "r²SCAN+rVV10": -0.1, "HSE06-D3(BJ)": -0.04, "rev-vdW-DF2": -0.16, "RPBE": -0.61, "ωB97M-V": -0.04}, {"member": "H* + H* → H₂(g), at two bonded surface atoms (In–H and P–H)", "note": "Its own record lists a doubt.", "r²SCAN+rVV10": 0.28, "HSE06-D3(BJ)": 0.35, "rev-vdW-DF2": 0.16, "RPBE": 0.0, "ωB97M-V": 0.38}], "agreement": {"margin": 0.03, "all methods but RPBE": {"on_each_member's_sign": {"agree": 3, "disagree": 0, "too_close_to_tell": 1}, "on_each_pair's_order": {"agree": 5, "disagree": 0, "too_close_to_tell": 1}}, "all methods": {"on_each_member's_sign": {"agree": 2, "disagree": 0, "too_close_to_tell": 2}, "on_each_pair's_order": {"agree": 5, "disagree": 0, "too_close_to_tell": 1}}, "HSE06-D3(BJ) against r²SCAN+rVV10": {"on_each_member's_sign": {"agree": 3, "disagree": 0, "too_close_to_tell": 1}, "on_each_pair's_order": {"agree": 5, "disagree": 0, "too_close_to_tell": 1}, "mean_difference": 0.0575, "mean_absolute_difference_as_percent_of_the_mean_size": 11.5, "mean_absolute_difference_in_changes_between_members_as_percent_of_their_mean_size": 2.5}, "rev-vdW-DF2 against r²SCAN+rVV10": {"on_each_member's_sign": {"agree": 4, "disagree": 0}, "on_each_pair's_order": {"agree": 5, "disagree": 0, "too_close_to_tell": 1}, "mean_difference": -0.105, "mean_absolute_difference_as_percent_of_the_mean_size": 21.0, "mean_absolute_difference_in_changes_between_members_as_percent_of_their_mean_size": 7.2}, "ωB97M-V against r²SCAN+rVV10": {"on_each_member's_sign": {"agree": 3, "disagree": 0, "too_close_to_tell": 1}, "on_each_pair's_order": {"agree": 5, "disagree": 0, "too_close_to_tell": 1}, "mean_difference": 0.0675, "mean_absolute_difference_as_percent_of_the_mean_size": 13.5, "mean_absolute_difference_in_changes_between_members_as_percent_of_their_mean_size": 4.4}, "RPBE against r²SCAN+rVV10": {"on_each_member's_sign": {"agree": 3, "disagree": 0, "too_close_to_tell": 1}, "on_each_pair's_order": {"agree": 5, "disagree": 0, "too_close_to_tell": 1}, "mean_difference": -0.438, "mean_absolute_difference_as_percent_of_the_mean_size": 87.5, "mean_absolute_difference_in_changes_between_members_as_percent_of_their_mean_size": 16.5}}}]}